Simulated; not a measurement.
{"formula": "ZrV2Ga4", "space_group": "I4/mmm", "property": "magnetic ordering temperature, exchange couplings and magnons", "method": {"name": "r²SCAN linear response, with a classical Monte Carlo", "program": "The DFT code and UppASD 6.0.2"}, "notes": ["The spins are turned slightly, with all the electrons free to relax, and the energy is mapped on E = −Σ J e·e over pairs of unit vectors, so a positive J favours parallel spins.", "The Curie–Weiss temperature is much rougher than an ordering temperature, and can have the wrong sign where couplings compete.", "A coupling's neighbours are the number of such pairs that an atom of its first site has, on average."], "caution": "Some of these results are doubtful; see the notes after them.", "structure": {"cell": {"a": 6.453, "c": 5.219}, "sites": [["Zr", "2a", 0, 0, 0], ["V", "4d", 0, 0.5, 0.25], ["Ga", "8h", 0.3032, 0.3032, 0]], "relaxed_in": "r²SCAN", "starting_structure": "a calculated one from the Materials Project"}, "values": {"neel_temperature_K": 981, "mean_field_temperature_K": 1410, "curie_weiss_temperature_K": -727, "model_keeps_the_order": true, "magnon_bandwidth_meV": 973, "fastest_magnon_speed_km_per_s": 290, "slowest_magnon_speed_km_per_s": 210, "mean_spins_with_what_they_induce_μB": {"V": 0.93}, "chief_couplings": [{"pair": "V–V", "distance_Å": 2.61, "neighbours": 2, "spins": "opposed", "J_meV": -104.3}, {"pair": "V–V", "distance_Å": 4.56, "neighbours": 4, "spins": "parallel", "J_meV": 21.8}, {"pair": "V–V", "distance_Å": 5.22, "neighbours": 2, "spins": "parallel", "J_meV": 4.7}, {"pair": "V–V", "distance_Å": 5.26, "neighbours": 8, "spins": "opposed", "J_meV": -7.5}, {"pair": "V–V", "distance_Å": 6.45, "neighbours": 4, "spins": "parallel", "J_meV": 3.4}, {"pair": "V–V", "distance_Å": 6.93, "neighbours": 8, "spins": "parallel", "J_meV": -1.5}]}, "ground_state": {"method": "r²SCAN", "program": "dft", "energy_above_hull_meV_per_atom": 0, "magnetic_order": "antiferromagnetic"}, "notes_on_the_results": {"notes": ["The state that began with all its spins parallel has lost its moments, and lies 106 meV per spin above this order in r²SCAN, which is far less than parallel spins do in the model. So its spins don't follow the model, and none of these values can be relied on.", "In this calculation it is a metal.", "All of one atom's couplings add up to: V +366 meV. In such a sum each counts as positive where it favours this order. The model fades them out between 12 and 24 Å, and each sum is of the faded ones, though the chief couplings are given whole. In the model, parallel spins lie 277 meV per spin above this order, with the structure held.", "In the model this order is stable against every small turn, so no spiral, canting or other order lies lower.", "Moments this small change their size as they turn, which the model leaves out, so the temperatures may be wrong by a factor of two or more.", "The magnons are from linear spin-wave theory without anisotropy. The higher magnons would be broadened by the electrons' spin flips. The model holds these small moments at a fixed size, so its magnons may be far off.", "The response is on a k-mesh of 432 points, with a smearing of 0.1 eV.", "A metal's distant couplings converge slowly. In our test on 142 metals of up to 16 atoms, by the force theorem, a k-mesh 1.5 times as fine, with the couplings faded out by 36 Å, changed the mean-field temperature by a median 1%. It changed those stiffnesses and magnon speeds that we would give as values by a median 3%, and one in ten by over 14%, and it reversed the order's stability against small turns in 9 of the metals.", "The remaining notes are on the crystal's structure and ground state.", "Only some starts reach its moments, and DFT often gives such a metal moments that the real one lacks, so this one's may not be real."]}, "run_times": {"this_property": ["r²SCAN single point (14 atoms, 72 k-points, spin-polarised, light settings): 12 s on 4 vCPUs (AMD EPYC).", "r²SCAN single point with exchange couplings (14 atoms, 432 k-points, spin-polarised): 15 min on 16 vCPUs (Intel Xeon).", "UppASD, classical Heisenberg Monte Carlo temperature scan with the model's ground state and spin waves (4 spins and 2,116 couplings per cell, supercells of some thousands of spins): 3.8 min on 4 vCPUs (Intel Xeon).", "Together these used 4.3 vCPU-hours."]}}